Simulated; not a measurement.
{"material": "amorphous Ge₄₉Se₅₁", "family": "selector and phase-change alloys", "design": {"base": "Ge", "second": "Se", "second_percent": 51, "third": null, "third_percent": 0, "fourth": null, "fourth_percent": 0}, "nominal_atomic_percent": {"Ge": 49.0, "Se": 51.0}, "method": "A learned potential (a NEP) cooled 6 melts of about 100 atoms (starting temperature 1200 K) at 0.7 K/ps, under 0.3 GPa, and another, PET-MAD, annealed them. r²SCAN+rVV10 then relaxed each glass's atoms and volume at 0 K. The melts were cooled under a load, which was chosen to bring six trial glasses near their measured densities. So fast a quench leaves more disorder than a real glass has, and the composition may really crystallise or unmix. VASP then calculated the cells in r²SCAN+rVV10 at one k-point, without spin. A cell counts as relaxed if no force is over 0.15 eV/Å. A learned potential proposes how the ions follow a strain or a field, and directions in which it slides are pinned. That can leave one cell's modulus a fifth too high. The moduli are Voigt's averages, an upper bound. Neighbours are counted within 0.4 Å of the sum of their covalent radii but not across four-membered rings, and their means are over the atoms. The mean bond length averages each kind of bond's median. The formation energy is from the elements' crystals and molecules, whose runs had their own cutoff and k-meshes, with no correction. The electrons' responses are plain r²SCAN's. The spectrum is of independent electrons on a finer mesh, with the empty bands raised by HSE06's shift. Tauc's line is fitted where α is 100,000 to 400,000 per cm. The index is at 1550 nm, from that spectrum alone. The index leaves out the defects' absorption, below the Tauc gap or under 0.25 eV in r²SCAN. A nearly gapless cell's index can be a fifth from the others'.", "check_against_measurements": {"summary": "Against measurements on chalcogenide films and glasses, this method's mean error, and its root-mean-square error in a change, were: density 3% low and 4% (32 cases, and 1 with no value); Young's modulus 14% low and 20% (32 cases); index 7% high and 11% (18 cases); dielectric constant κ 4% high and 24% (8 cases, and 2 with no value); Tauc gap 22% low and 29% (27 cases). Over amorphous materials of all sorts, they were 1% high and 2% for 50 bond lengths, and 1% high and 13% for 53 coordination numbers. Between like materials the Tauc gap did no better than predicting no change. There were too few cases to judge dielectric constant κ. No formation energy or thermal conductivity was compared.", "properties": {"density": {"bar": "met", "least_change_taken_as_resolved": "10%"}, "Young's modulus": {"bar": "missed, with an error in a change of 20%, against a bar of 13% and 44% for predicting no change", "least_change_taken_as_resolved": "22%"}, "refractive index": {"bar": "missed, with an error in a change of 11%, against a bar of 3.5% and 22% for predicting no change", "least_change_taken_as_resolved": "13%"}, "mean bond length": {"bar": "missed, with an error in a change of 2.7% among films, against a bar of 2% and 22% for predicting no change", "least_change_taken_as_resolved": "4%"}, "mean coordination number": {"bar": "missed, with an error in a change of 13% (15% among films), against a bar of 10% and 69% for predicting no change", "least_change_taken_as_resolved": "17%"}}, "failed": {"Tauc gap, between like materials": "an error in a change of 29%, against a bar of 9% and 24% for predicting no change"}}, "remarks": ["Tauc's line is fitted to the cells' mean r²SCAN spectrum of independent electrons, raised by that much, where α is 100,000 to 400,000 cm⁻¹."], "density_g_per_cm3": {"mean": 4.755, "standard_error": 0.017, "cells": 6}, "youngs_modulus_gpa": {"mean": 29.475, "standard_error": 1.209, "cells": 6}, "refractive_index": {"mean": 3.474, "standard_error": 0.053, "cells": 4}, "static_dielectric_constant": {"mean": 20.322, "standard_error": 0.027, "cells": 3}, "tauc_gap_ev": {"mean": 0.9, "standard_error": 0.066, "cells": 4}, "mean_coordination": {"mean": 2.99, "standard_error": 0.015, "cells": 6}, "mean_bond_length_angstrom": {"mean": 2.493, "standard_error": 0.005, "cells": 6}, "formation_energy_ev_per_atom": {"mean": -0.127, "standard_error": 0.002, "cells": 6}, "reuss_lower_bound_on_youngs_modulus_gpa": 27.072, "neighbours": {"Ge": {"Ge": {"number": 0.986, "median_distance_angstrom": 2.547}, "Se": {"number": 2.558, "median_distance_angstrom": 2.483}}, "Se": {"Ge": {"number": 2.458, "median_distance_angstrom": 2.483}}}, "spectrum": {"note": "Near and below the gap it includes the defect states that so fast a quench leaves.", "photon_energy_ev": [0.4, 0.9, 1.4, 1.9, 2.4, 2.9, 3.4, 3.9], "epsilon_2": [0.0, 1.39, 3.252, 5.548, 7.706, 9.255, 10.778, 12.01]}, "notes_on_the_results": {"remarks": ["Cell 2 gave no response to a field. Its gap in r²SCAN is under 0.25 eV, which is too narrow for a finite field.", "HSE06's highest filled and lowest empty levels at Γ, which may be a defect's, lie 0.82, 0.55, 1.06, 1.29 eV apart in the cells. It puts the six levels on each side of the gap 0.37 eV further apart, on average, than r²SCAN does.", "The cells' own indices are 3.589, 3.528, 3.426, 3.347, and those cells' mean density is 4.767 g/cm³."]}, "run_times": ["melt and quench on a learned NEP in LAMMPS, and an anneal on PET-MAD-S 1.6, 6 runs (100 atoms): 728 to 749 s each on 4 vCPUs (Intel Xeon).", "r²SCAN+rVV10 relaxation in VASP, 6 runs (100 atoms): 637 to 1,868 s each on 16 vCPUs (AMD EPYC, Intel Xeon).", "r²SCAN response to a field in VASP, 3 runs (100 atoms): 1,366 to 2,094 s each on 16 vCPUs (AMD EPYC, Intel Xeon).", "r²SCAN+rVV10 force constants in VASP, 3 runs (100 atoms): 502 to 652 s each on 16 vCPUs (AMD EPYC).", "r²SCAN+rVV10 elastic constants in VASP, 6 runs (100 atoms): 637 to 1,465 s each on 16 vCPUs (AMD EPYC, Intel Xeon).", "HSE06 levels in VASP, 4 runs (100 atoms): 91 to 178 s each on 16 vCPUs (AMD EPYC, Intel Xeon).", "r²SCAN optical spectrum in VASP, 4 runs (100 atoms): 402 to 771 s each on 16 vCPUs (AMD EPYC, Intel Xeon).", "r²SCAN response to a field in VASP, with no result: 102 s on 16 vCPUs (Intel Xeon)."]}